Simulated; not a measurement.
{"film": "Ir", "face": "Ir(111)", "precursor": "Ir(C2H4)2(acac)", "co_reactants": ["Zn(C2H5)2"], "abbreviations": {"Hacac": "acetylacetone (enol), C5H8O2", "acac": "acetylacetonate, C5H7O2"}, "about": "A calculated cycle of thermal atomic layer deposition (ALD), in growth on one face of the film itself, so it says nothing of nucleation on another material. Its values are calculated, and use a measurement only where they say so. The precursor and the process may never have been tried, and volatility wasn't calculated. * marks an adsorbed species, (g) a gas and (s) a solid. Formulas show which atoms are joined, and no multiple bonds.", "caveat": "In rev-vdW-DF2's tests of this slab with Cl, CO and an adatom, a finer k-mesh than the energies' moved an energy of adsorption by up to 0.02 eV (1.0%), a wider cell (where the site was the same) by 0.05 eV (2.3%), and more held layers by 0.06 eV (2.9%), where the percentages are of those energies' mean size.", "series": ["Thermal ALD on Ir(111) with Zn(C2H5)2, in which the metal's precursor changes", "Thermal ALD on Ir(111) from Ir(C2H4)2(acac), in which the co-reactant changes", "Thermal ALD from Ir(C2H4)2(acac) and Zn(C2H5)2, in which the film or its face changes"], "conditions": "Ir(C2H4)2(acac) at 10 Pa for 2 s, then Zn(C2H5)2 at 100 Pa for 10 s, each followed by 5 s in vacuum.", "method": {"slab": "The slab was cut from the crystal at rev-vdW-DF2's lattice (a = 3.859 Å), and is 11.1 Å thick, with its lowest 67% of atoms held.", "dft": "Plane-wave PAW DFT in our DFT code. Each adsorbed fragment and each step was calculated alone on a slab about 11 to 14 Å wide. Learned potentials proposed poses and paths, and rev-vdW-DF2 gave the structures and the adsorbates' harmonic vibrations. r²SCAN+rVV10, optB88-vdW and RPBE are single points on those. optB88-vdW is close kin to rev-vdW-DF2, so their agreement shows little. RPBE has no dispersion, and can leave a molecule unbound on those structures, which acts as a false barrier to its landing, so its kinetics means little for bulky precursors.", "network": "The steps were listed by rule: the loss of each ligand, the scissions of small fragments, chosen transfers of H and of ligands, and the ways to volatile products. A step outside that list may be faster. A metal complex or silane that any of our cycles doses is taken only in the pose in which it lands, even where a step makes it on the face. Some have a form that is lower by 0.2 to about 2 eV, so such a step can be far too slow. A larger ligand breaks down only by the one or two routes that a rough search with the learned potential PET-MAD found easiest, and takes H in one order. That choice matters: for one Ru precursor, adding other cycles' carbon fragments cut the growth 7 to 600 times, and the precursor's own deposition thousands of times. The co-reactant by itself runs on all this cycle's steps, which depend on the precursor's ligands, so its own deposit, and whether growth counts as self-limited, can differ greatly between cycles on one face.", "rates": "Harmonic transition-state theory, on the adsorbates' own modes less a saddle's lowest, with those under 50 cm⁻¹ raised to that, and ideal gases with their full entropy. There's no tunnelling, and equivalent paths count once. Diffusion and a molecule's landing in its adsorbed state are assumed to have no barrier. An atom joins or leaves a solid, with no barrier, as a bare adatom. On a flat face a lone one usually lies well above the solid, so the last ligand may leave more easily at a real step or island. A metal atom can also do so with one of the face's O, as at a kink, and in a further run with one halogen. Either can give etching, which may or may not be real. Where DFT's layers of a compound film's own elements, or of Al or Zn, gather into islands, atoms also pass straight between those and the solids, which can speed etching as well as growth, though a step's values are a lone adatom's. Other atoms first have to leave theirs.", "simulation": "Our own mean-field rate equations, with 15 sites a nm² and nothing fitted to measurements, ran from the clean face for up to 100 cycles. Residues can go on building up for thousands, so even a growth that isn't marked as still changing may later fall, or stop. By-products never return, one with a metal, Si or B but no C or H leaves no faster than its vapour pressure in that functional allows (where it isn't also a reactant, and the calculated solids and 100 Pa of O2 can make it up; RPBE's is often many powers of ten above the others', and can give false etching), and the face keeps its structure. In a cycle, residues stay on top and block the face, and a solid that their chemical potentials favour is only noted. The precursor was also run by itself, on the steps that all its cycles on this face share, and once more with its metal's carbides, nitrides, oxides and phosphides free to grow and one atomic layer of the film within reach. Any carbon of its own can also become graphite, with no barrier, in a third such run, and in no other. In those three its own O, and its N except on a nitride, are crowded as its other fragments are. No other solid has a surface of its own, so the model can miss the growth of an oxide that ends a real window. The cycles ended sooner only where they repeated exactly, or were very slow to integrate. Any others are marked as still changing if their deposit varied by over 5% plus 0.005 atoms a nm² in the last 30, unless they swing. A swing's mean can depend on the time steps. Bare foreign adatoms that are under 1e-20 a site name no solid, unless the face also holds islands of them, or bare carbon chains.", "crowding": "A fragment's binding weakens as in DFT's layers of it, or of one with the same two or more atoms other than H, and steeply beyond the densest, which a small cell can make too sharp for a large ligand. Any other, and NH3, is raised by the layer's spreading pressure times its van der Waals footprint, and if it's volatile by at most its binding. Any attraction in DFT's layers is left out, unless single atoms gather into islands. A gas with a calculated vapour pressure counts as volatile above 1e-4 Pa, a sharp switch that can itself start or stop the growth. Only this cycle's own layers lend their curves, so another cycle on this face may crowd the same fragment differently. A molecule that may lie on top of the layer takes almost no room, so one that evaporates slowly can pile up past a layer. A metal complex's saddle is raised as its reactants are, and any other by the mean of its two sides. There are no hydrogen bonds between unlike species, so NH3 and H2O are hindered too much. In 5678 of our rev-vdW-DF2 calculations of a fragment or a saddle in a layer of another, made after this rule was chosen, the mean rise was 0.52 eV, and 0.80 eV by this rule, whose mean error was 0.50 eV (77% of the rises' mean size). 40% of those layers were of O, CO, Cl or F, and 75% on pure metals. A full layer can jam, since a step's products need their whole size in it, which can give a false lack of growth. Growth can be very sensitive to those sizes: making one residue 7% smaller cut one cycle's a hundredfold, and giving fragments that differ only in H their own sizes, in place of one, moved some onsets by over 200 K, in several functionals alike. The model also assumes that H crowds only H, that bare metal atoms crowd only each other, that a co-reactant's own O, N, halogen, Si, B, Al or Zn species crowd only each other (but for O beside a halide or oxide precursor), and that all the rest crowd each other. In DFT's layers those groups do crowd each other. The assumption stands in for a real layer's defects and for reactions on top of it, so the groups' amounts can add up to more than a real face holds. One further run has a single group. Where a layer was calculated in two cells, and its lone fragment binds more strongly in the wider one than in the narrower, that gain is left out, as is any smaller repulsion."}, "checks_against_measurements": ["This model missed our pass mark against published processes (70% of each outcome right, and temperatures within 50 K, better than guessing their median and 75% in order). So did an earlier version, whose cases guided its changes. It ran at its own doses, on flat faces, and is fitted to no case, but wasn't built blind to any. Growth counted, self-limited or not, at any temperature that the paper tried, unless one foreign solid stayed favoured. The figures are rev-vdW-DF2's. Its new cases are too few for a pass. Of 6 processes that grew the metal, it grew it in 3, but all of those are just old cases with one more dose. In 6 that grew an oxide or a nitride, it grew no metal, but nothing else either. For 7 precursors, its temperatures of decomposition were a mean 219 K from the published ones (42% of the absolute temperature; +162 K with its sign), or 120 K (23%; +40 K) if their carbon can become graphite, against 85 K for guessing their median. Many of the published ones are only upper bounds, and one is disputed. On the old cases, which are no test of the changes, it grew the metal in 19 of the 24 that did (RPBE in 4, and rev-vdW-DF2 in 2 if every adsorbate crowds every other), and wrongly in 3 of the 11 that didn't. It was off by 78 K (16%; +58 K) in 18 lowest reported temperatures of growth, against 47 K for guessing, and by 267 K (50%; +255 K) in 8 of decomposition, or 126 K (24%; +37 K) with graphite, against 86 K. Temperatures outside 50 to 650 °C count as those ends, and without graphite 9 of the 15 precursors didn't decompose below 650 °C. Most of the processes that grew the metal burn the ligands of Ru, Rh or Ir, and none confirms the model's growth from a chloride, or of a silicide or an aluminide.", "Against the tabulated enthalpies of 26 whole reactions of 12 precursors (halides, carbonyls and RuO₄), for each molecule of precursor, the mean absolute error was 1.57 eV (47% of the mean size) in rev-vdW-DF2, 1.59 (47%) in r²SCAN+rVV10, 1.94 (57%) in optB88-vdW and 1.76 (52%) in RPBE. Every one was too far uphill in every method, so the methods' spread doesn't show this error. VASP repeated three of them in all but RPBE, and was a further 0.05 to 0.36 eV uphill (2% to 13% of the error). In rev-vdW-DF2, 93 differences between them of over 0.3 eV (5.1 on average) were 15% off, and 95% had the right sign. So rev-vdW-DF2 missed our pass mark (0.5 eV and 15%). For 3 that burn two precursors' ligands, the mean absolute error was 5.53 eV (8.9% of the mean size) in rev-vdW-DF2, 4.46 (7.1%) in r²SCAN+rVV10, 5.67 (9.1%) in optB88-vdW and 4.88 (7.8%) in RPBE. So rev-vdW-DF2 missed our pass mark (the same).", "Against 15 barriers of small molecules on Ru, Rh, Ir and NiAl, derived from measurements (three are those of functionals that match molecular beams, one of them RPBE), the mean absolute error was 0.41 eV (46% of the mean size) in rev-vdW-DF2, 0.50 (55%) in r²SCAN+rVV10, 0.35 (39%) in optB88-vdW and 0.16 (18%) in RPBE. On average rev-vdW-DF2 put the 7 from the gas 0.56 eV (77%) too low, the 5 splittings on the surface 0.29 eV (31%) too low and the 3 recombinations 0.28 eV (22%) too high. In rev-vdW-DF2, 29 differences between them of over 0.2 eV (0.87 on average) were 58% off, and 86% had the right sign. So rev-vdW-DF2 missed our pass mark (0.2 eV and 25%, with differences under 50% off and 85% right in sign). RPBE met it. Trends between faces are barely tested. No measured case had a halogen, a precursor or a large ligand, or was on Mo or a silicide.", "Against 9 binding energies of H, O and small molecules on Ru, Rh and Ir, derived from measurements, the mean absolute error was 0.33 eV (29% of the mean size) in rev-vdW-DF2, 0.49 (43%) in r²SCAN+rVV10, 0.33 (29%) in optB88-vdW and 0.29 (25%) in RPBE. In rev-vdW-DF2, all of them were too strong. RPBE's error is mostly that of NH₃ and two alkanes, which it binds too weakly or not at all. In rev-vdW-DF2, 7 differences between them of over 0.2 eV (0.61 on average) were 25% off, and 100% had the right sign. So rev-vdW-DF2 missed our pass mark (0.2 eV and 25%, with differences under 50% off and 85% right in sign). Trends between faces are barely tested. No measured case had a halogen, a precursor or a large ligand, or was on Mo or a compound."], "this_network": {"fragments": 56, "steps": {"with a saddle": 79, "with no saddle on their lowest proposed path": 3, "with an estimated top": 3}, "layers": 14}, "how_steps_are_given": "Each functional's list is the reaction energy and the barrier (electronic, in eV), and log10 of the rate constant per second at 200, 300 and 400 °C. All are for the bare face, and count from reactants that lie apart, so crowding changes them. A rate is the constant times each reactant's coverage, and a landing's is for one site at its dose's pressure. The bonds and the prefactor are rev-vdW-DF2's, and the prefactor goes with the electronic barrier at 300 °C. The lists of fastest steps rank only scissions, chosen transfers and desorption, and not additions or most other reverse steps, which may be faster.", "cycle": {"simulation": "rev-vdW-DF2's at 350 °C", "outcome": "unlimited growth, with solid C favoured", "its last cycle's balance for each Ir atom, to two figures, without traces but with side reactions, which an endless supply of gas can make huge": "Ir(C2H4)2(acac)(g) + 360000 Zn(C2H5)2(g) → Ir(s) + 360000 Zn(g) + 0.2 CH2CO(g) + 55000 C2H4(g) + 300000 C2H6(g) + 360000 C2H2(g) + 1.8 CO(g) + 410000 H2(g) + 0.83 CH4(g)", "route": "One closed route along that cycle's net flows, for one unit of Ir. Others run beside it, so its net reaction needn't be the balance.", "net": {"reaction": "Ir(C2H4)2(acac)(g) + 1/6 Zn(C2H5)2(g) → Ir(s) + 1/6 Zn(g) + 2 C2H4(g) + 11/6 C2H2(g) + 2 CO(g) + 5/2 H2(g)", "electronic energy, and free energy at 200, 300 and 400 °C with each gas at 1 bar, in eV": {"rev-vdW-DF2": [7.51, 1.43, 0.36, -0.71], "r²SCAN+rVV10": [8.32, 2.24, 1.17, 0.1], "optB88-vdW": [7.33, 1.25, 0.18, -0.9], "RPBE": [6.42, 0.34, -0.73, -1.8]}, "agreement": "The functionals disagree on the sign at 300 °C, where they differ by up to 1.90 eV, or 311% of its mean size.", "by_other_methods": {"about": "Enthalpy at 298 K, partly from measurement. The gases and the solid's free atoms are in each method, in Gaussians, with rev-vdW-DF2's vibrations. The atoms condense by their elements' measured enthalpies of sublimation (CRC Handbook, 2000), and a compound forms from its elements in rev-vdW-DF2. It has no spin–orbit coupling, whose lowering of a heavy atom would put deposition further downhill. No rate or simulation uses it. Against the tabulated enthalpies of 12 reductions of gaseous halides and oxides by H₂, the mean absolute error was 0.46 eV (20% of the mean size) in ωB97M-V, 0.55 (23%) in ωB97M(2) and 0.35 (15%) in CCSD(T). So ωB97M-V missed our pass mark (0.5 eV and 15%). On the 26 reactions by which the slabs' methods were checked, the mean absolute error was 0.72 eV (21% of the mean size) in ωB97M-V, 0.85 (25%) in ωB97M(2) and 0.32 (9.4%) in CCSD(T). On the 3 that burn ligands, the mean absolute error was 1.68 eV (2.7% of the mean size) in ωB97M-V, 1.68 (2.7%) in ωB97M(2) and 0.32 (2.1%) in CCSD(T) (on the 1 that gave a value). No scored case had Rh or Ir.", "enthalpy_at_25_°C_eV": {"CCSD(T)": 5.91, "ωB97M-V": 6.01, "ωB97M(2)": 6.61}}}, "doses": [{"dose": "Ir(C2H4)2(acac)", "sum": "Ir(C2H4)2(acac)(g) → Ir(s) + 2 C2H4(g) + 2 CO(g) + 5/2 H2(g) + 2 CH* + C*", "steps": [{"step": "Ir(C2H4)2(acac)(g) → Ir(C2H4)2(acac)*", "rev-vdW-DF2": [-2.49, 0.0, 3.6, 3.6, 3.6], "r²SCAN+rVV10": [-3.06, 0.0, 3.6, 3.6, 3.6], "optB88-vdW": [-2.48, 0.0, 3.6, 3.6, 3.6], "RPBE": [0.33, 0.33, -7.3, -6.5, -6.0]}, {"step": "Ir(C2H4)2(acac)* → Ir(CH3C(O)CC(CH3)O)(C2H4)2* + H*", "rev-vdW-DF2": [-0.61, 0.67, 8.8, 9.7, 10.4], "r²SCAN+rVV10": [-0.7, 0.67, 8.8, 9.7, 10.4], "optB88-vdW": [-0.52, 0.78, 7.6, 8.8, 9.6], "RPBE": [-0.67, 0.61, 9.4, 10.3, 10.9], "bonds_at_the_saddle": "C–H 1.59 Å", "log10_prefactor": 15.6}, {"step": "Ir(CH3C(O)CC(CH3)O)(C2H4)2* → Ir(C2H4)2* + CH3C(O)CC(CH3)O*", "note": "Its lowest proposed path had no saddle. Any further barrier is the height of a pose on that path over the lowest one.", "rev-vdW-DF2": [-0.29, 0.11, 11.4, 11.6, 11.8], "r²SCAN+rVV10": [-0.39, 0.14, 11.2, 11.4, 11.6], "optB88-vdW": [-0.26, 0.06, 11.9, 12.0, 12.1], "RPBE": [-0.54, 0.1, 11.6, 11.7, 11.9], "log10_prefactor": 12.6}, {"step": "CH3C(O)CC(CH3)O* → CH3C(C)O* + CH3CO*", "rev-vdW-DF2": [-0.19, 0.73, 5.0, 6.3, 7.1], "r²SCAN+rVV10": [0.74, 4.9, 6.2, 7.1], "optB88-vdW": [0.83, 4.0, 5.4, 6.4], "RPBE": [-0.48, 0.88, 3.5, 5.0, 6.0], "bonds_at_the_saddle": "C–C 1.90 Å", "log10_prefactor": 12.7}, {"step": "Ir(C2H4)2* → Ir(C2H4)* + C2H4*", "rev-vdW-DF2": [-0.24, 0.26, 10.0, 10.4, 10.7], "r²SCAN+rVV10": [-0.21, 0.28, 9.7, 10.2, 10.5], "optB88-vdW": [-0.24, 0.27, 9.8, 10.3, 10.6], "RPBE": [-0.31, 0.32, 9.4, 9.9, 10.2], "bonds_at_the_saddle": "Ir–C 2.86 Å", "log10_prefactor": 12.7}, {"step": "CH3C(C)O* → CH3CO* + C*", "rev-vdW-DF2": [-0.16, 0.63, 5.1, 6.3, 7.0], "r²SCAN+rVV10": [-0.36, 0.52, 6.3, 7.2, 7.8], "optB88-vdW": [-0.11, 0.71, 4.3, 5.6, 6.5], "RPBE": [0.12, 0.95, 1.7, 3.4, 4.6], "bonds_at_the_saddle": "C–C 1.96 Å", "log10_prefactor": 11.8}, {"step": "Ir(C2H4)* → Ir* + C2H4*", "rev-vdW-DF2": [0.68, 1.09, 0.6, 2.5, 3.9], "r²SCAN+rVV10": [0.74, 1.11, 0.4, 2.4, 3.8], "optB88-vdW": [0.67, 1.12, 0.3, 2.3, 3.7], "RPBE": [1.04, 1.48, -3.6, -0.9, 1.0], "bonds_at_the_saddle": "Ir–C 2.36 Å", "log10_prefactor": 12.1}, {"step": "CH3CO* → CH2CO* + H*", "times": "2", "rev-vdW-DF2": [0.23, 0.95, 3.2, 4.7, 5.8], "r²SCAN+rVV10": [0.11, 0.88, 3.9, 5.4, 6.4], "optB88-vdW": [0.33, 1.08, 1.8, 3.5, 4.8], "RPBE": [0.49, 1.19, 0.6, 2.6, 4.0], "bonds_at_the_saddle": "C–H 1.48 Å", "log10_prefactor": 13.1}, {"step": "CH2CO* → CHCO* + H*", "times": "2", "rev-vdW-DF2": [-0.23, 0.38, 10.8, 11.3, 11.7], "r²SCAN+rVV10": [0.45, 10.1, 10.7, 11.2], "optB88-vdW": [-0.22, 0.42, 10.3, 10.9, 11.4], "RPBE": [-0.35, 0.26, 12.1, 12.4, 12.6], "bonds_at_the_saddle": "C–H 1.43 Å", "log10_prefactor": 14.7}, {"step": "CHCO* → CO* + CH*", "times": "2", "rev-vdW-DF2": [-1.31, 0.41, 9.4, 10.1, 10.6], "r²SCAN+rVV10": [-1.49, 0.37, 9.9, 10.5, 10.9], "optB88-vdW": [-1.3, 0.44, 9.2, 9.9, 10.4], "RPBE": [-1.37, 0.39, 9.6, 10.3, 10.8], "bonds_at_the_saddle": "C–C 1.66 Å", "log10_prefactor": 13.7}, {"step": "C2H4* → C2H4(g)", "times": "2", "rev-vdW-DF2": [1.39, 1.39, 2.7, 5.1, 6.8], "r²SCAN+rVV10": [1.6, 1.6, 0.4, 3.2, 5.2], "optB88-vdW": [1.35, 1.35, 3.1, 5.5, 7.1], "RPBE": [0.61, 0.61, 11.0, 12.0, 12.7], "log10_prefactor": 17.3}, {"step": "CO* → CO(g)", "times": "2", "rev-vdW-DF2": [2.18, 2.18, -6.5, -2.7, 0.0], "r²SCAN+rVV10": [2.43, 2.43, -9.2, -4.8, -1.8], "optB88-vdW": [2.13, 2.13, -6.0, -2.3, 0.4], "RPBE": [1.8, 1.8, -2.5, 0.7, 2.9], "log10_prefactor": 16.5}, {"step": "2 H* → H2*", "times": "5/2", "rev-vdW-DF2": [0.96, 1.01, 4.0, 6.0, 7.3], "r²SCAN+rVV10": [1.18, 1.19, 2.2, 4.4, 6.0], "optB88-vdW": [0.88, 0.95, 4.7, 6.5, 7.8], "RPBE": [0.77, 0.93, 4.9, 6.7, 7.9], "bonds_at_the_saddle": "H–H 0.76 Å", "log10_prefactor": 14.9}, {"step": "H2* → H2(g)", "times": "5/2", "rev-vdW-DF2": [0.05, 0.05, 11.1, 11.0, 11.0], "r²SCAN+rVV10": [0.06, 0.06, 11.0, 10.9, 10.9], "optB88-vdW": [0.06, 0.06, 11.0, 10.9, 10.9], "RPBE": [-0.02, 0.0, 11.8, 11.6, 11.5], "log10_prefactor": 11.4}, {"step": "Ir* → Ir(s)", "reaction_energy_eV": {"rev-vdW-DF2": -1.83, "r²SCAN+rVV10": -1.93, "optB88-vdW": -1.73, "RPBE": -1.72}}]}, {"dose": "Zn(C2H5)2", "sum": "1/6 Zn(C2H5)2(g) + 2 CH* + C* → 1/6 Zn(g) + 11/6 C2H2(g)", "steps": [{"step": "Zn(C2H5)2(g) → Zn(C2H5)2*", "times": "1/6", "rev-vdW-DF2": [-1.87, 0.0, 4.9, 4.8, 4.8], "r²SCAN+rVV10": [-2.52, 0.0, 4.9, 4.8, 4.8], "optB88-vdW": [-1.81, 0.0, 4.9, 4.8, 4.8], "RPBE": [-0.04, 0.0, -0.4, -0.4, -0.4]}, {"step": "Zn(C2H5)2* → Zn(C2H5)* + C2H5*, with no saddle by assumption", "times": "1/6", "note": "Many starts of Zn(C2H5)2* fell apart as they relaxed on the learned potential PET-MAD, so the simulation lets it split and rejoin with no saddle, beside any path that has one. DFT didn't test that.", "reaction_energy_eV": {"rev-vdW-DF2": -0.72, "r²SCAN+rVV10": -0.47, "optB88-vdW": -0.82, "RPBE": -1.34}}, {"step": "Zn(C2H5)* → Zn* + C2H5*", "times": "1/6", "note": "Its lowest proposed path had no saddle. Any further barrier is the height of a pose on that path over the lowest one.", "rev-vdW-DF2": [-0.23, 9.4, 9.7, 9.9], "r²SCAN+rVV10": [-0.25, 0.11, 10.1, 10.2, 10.3], "optB88-vdW": [-0.2, 0.21, 9.0, 9.4, 9.6], "RPBE": [0.22, 0.65, 4.3, 5.4, 6.2], "log10_prefactor": 11.2}, {"step": "C2H5* → CH3CH* + H*", "times": "1/3", "rev-vdW-DF2": [-0.16, 0.33, 10.2, 10.6, 10.9], "r²SCAN+rVV10": [-0.24, 0.26, 11.0, 11.3, 11.5], "optB88-vdW": [-0.07, 0.44, 9.0, 9.6, 10.1], "RPBE": [-0.01, 0.45, 8.9, 9.6, 10.0], "bonds_at_the_saddle": "C–H 1.48 Å", "log10_prefactor": 13.5}, {"step": "CH3CH* → CH2CH* + H*", "times": "1/3", "rev-vdW-DF2": [-0.32, 0.33, 10.2, 10.7, 11.0], "r²SCAN+rVV10": [-0.38, 0.29, 10.7, 11.1, 11.4], "optB88-vdW": [-0.26, 0.43, 9.2, 9.8, 10.3], "RPBE": [0.46, 8.9, 9.6, 10.1], "bonds_at_the_saddle": "C–H 1.50 Å", "log10_prefactor": 13.6}, {"step": "CH2CH* → C2H2* + H*", "times": "1/3", "rev-vdW-DF2": [-0.35, 0.32, 10.6, 11.1, 11.4], "r²SCAN+rVV10": [-0.48, 0.21, 11.8, 12.0, 12.2], "optB88-vdW": [-0.29, 0.42, 9.5, 10.2, 10.6], "RPBE": [-0.29, 0.38, 10.0, 10.5, 10.9], "bonds_at_the_saddle": "C–H 1.37 Å", "log10_prefactor": 13.8}, {"step": "C* + H* → CH*", "rev-vdW-DF2": [-0.47, 0.63, 6.5, 7.6, 8.4], "r²SCAN+rVV10": [-0.37, 0.68, 6.0, 7.2, 8.1], "optB88-vdW": [-0.5, 0.66, 6.2, 7.3, 8.2], "RPBE": [-0.54, 0.62, 6.6, 7.7, 8.5], "bonds_at_the_saddle": "C–H 1.53 Å", "log10_prefactor": 13.2}, {"step": "2 CH* → C2H2*", "times": "3/2", "rev-vdW-DF2": [0.63, 1.26, -0.6, 1.8, 3.5], "r²SCAN+rVV10": [0.71, 1.31, -1.2, 1.3, 3.0], "optB88-vdW": [0.56, 1.23, -0.3, 2.0, 3.6], "RPBE": [0.58, 1.23, -0.3, 2.0, 3.6], "bonds_at_the_saddle": "C–C 2.33 Å", "log10_prefactor": 12.9}, {"step": "C2H2* → C2H2(g)", "times": "11/6", "rev-vdW-DF2": [3.06, 3.06, -14.7, -9.2, -5.3], "r²SCAN+rVV10": [3.38, 3.38, -18.1, -12.0, -7.7], "optB88-vdW": [2.89, 2.89, -13.0, -7.7, -4.0], "RPBE": [2.31, 2.31, -6.8, -2.6, 0.3], "log10_prefactor": 17.7}, {"step": "Zn* → Zn(g)", "times": "1/6", "rev-vdW-DF2": [1.74, 1.74, -4.1, -1.0, 1.2], "r²SCAN+rVV10": [2.25, 2.25, -9.6, -5.5, -2.6], "optB88-vdW": [1.68, 1.68, -3.4, -0.4, 1.7], "RPBE": [1.26, 1.26, 0.9, 3.2, 4.8], "log10_prefactor": 14.3}]}]}, "competing_reactions": {"fastest_steps_of_each_reactant_and_ligand": {"Ir(C2H4)2(acac)*": [{"step": "Ir(C2H4)2(acac)* + H* → Ir(C2H4)2* + Hacac*", "note": "Its top isn't a converged saddle, but is held where a learned potential's was.", "rev-vdW-DF2": [-0.41, 0.37, 10.7, 11.3, 11.7], "r²SCAN+rVV10": [-0.48, 0.55, 8.8, 9.7, 10.4], "optB88-vdW": [-0.3, 0.38, 10.6, 11.2, 11.6], "RPBE": [-0.61, 0.12, 13.0, 13.1, 13.1], "log10_prefactor": 14.6}, {"step": "Ir(C2H4)2(acac)* → Ir(CH3C(O)CC(CH3)O)(C2H4)2* + H*", "values": "as above"}, {"step": "Ir(C2H4)2(acac)* → Ir(C2H4)2* + acac*", "note": "Its top is the highest of several saddles.", "rev-vdW-DF2": [-0.51, 0.44, 8.9, 9.6, 10.2], "r²SCAN+rVV10": [-0.61, 0.47, 8.6, 9.4, 10.0], "optB88-vdW": [-0.42, 0.46, 8.7, 9.5, 10.1], "RPBE": [-0.75, 0.32, 10.2, 10.7, 11.1], "bonds_at_the_saddle": "Ir–O 2.61 Å", "log10_prefactor": 13.5}, {"step": "Ir(C2H4)2(acac)* → Ir(C2H4)2(acac)(g)", "rev-vdW-DF2": [2.49, 2.49, -6.1, -1.5, 1.6], "r²SCAN+rVV10": [3.06, 3.06, -12.2, -6.6, -2.6], "optB88-vdW": [2.48, 2.48, -6.0, -1.5, 1.7], "RPBE": [-0.33, 0.0, 13.0, 13.1, 13.1], "log10_prefactor": 20.3}], "Zn(C2H5)2*": [{"step": "Zn(C2H5)2* → Zn(C2H5)* + C2H5*", "note": "In DFT further bonds parted beyond its top.", "rev-vdW-DF2": [-0.72, 0.03, 12.2, 12.2, 12.3], "r²SCAN+rVV10": [-0.47, 0.11, 11.4, 11.6, 11.7], "optB88-vdW": [-0.82, 0.01, 12.4, 12.4, 12.4], "RPBE": [-1.34, 0.03, 12.2, 12.3, 12.3], "bonds_at_the_saddle": "Zn–C 2.75 Å", "log10_prefactor": 12.5}, {"step": "Zn(C2H5)2* → Zn(C2H5)2(g)", "rev-vdW-DF2": [1.87, 1.87, -1.2, 2.2, 4.6], "r²SCAN+rVV10": [2.52, 2.52, -8.1, -3.5, -0.3], "optB88-vdW": [1.81, 1.81, -0.5, 2.8, 5.1], "RPBE": [0.04, 0.04, 13.0, 13.1, 13.1], "log10_prefactor": 18.7}], "C2H4*": [{"step": "C2H4* → CH2CH* + H*", "rev-vdW-DF2": [0.28, 10.9, 11.2, 11.4], "r²SCAN+rVV10": [-0.25, 0.2, 11.7, 11.8, 12.0], "optB88-vdW": [-0.08, 0.4, 9.6, 10.1, 10.5], "RPBE": [-0.06, 0.39, 9.7, 10.2, 10.6], "bonds_at_the_saddle": "C–H 1.48 Å", "log10_prefactor": 13.6}, {"step": "C2H4* → C2H4(g)", "values": "as above"}, {"step": "C2H4* → 2 CH2*", "rev-vdW-DF2": [0.34, 1.45, -1.7, 0.9, 2.8], "r²SCAN+rVV10": [0.27, 1.45, -1.7, 0.9, 2.8], "optB88-vdW": [0.41, 1.52, -2.4, 0.4, 2.3], "RPBE": [0.42, 1.54, -2.6, 0.2, 2.1], "bonds_at_the_saddle": "C–C 2.07 Å", "log10_prefactor": 13.7}], "acac*": [{"step": "acac* → CH3C(O)CC(CH3)O* + H*", "rev-vdW-DF2": [-0.39, 0.5, 9.4, 10.2, 10.7], "r²SCAN+rVV10": [-0.48, 0.52, 9.2, 10.0, 10.5], "optB88-vdW": [-0.36, 0.51, 9.2, 10.0, 10.6], "RPBE": [-0.46, 0.32, 11.2, 11.7, 12.0], "bonds_at_the_saddle": "C–H 1.48 Å", "log10_prefactor": 14.5}, {"step": "acac* → CH3C(CH)O* + CH3CO*", "rev-vdW-DF2": [-0.71, 0.39, 9.1, 9.8, 10.3], "r²SCAN+rVV10": [-0.8, 0.41, 9.0, 9.7, 10.2], "optB88-vdW": [-0.7, 0.37, 9.3, 10.0, 10.4], "RPBE": [-0.94, 0.36, 9.5, 10.1, 10.6], "bonds_at_the_saddle": "C–C 2.10 Å", "log10_prefactor": 13.2}], "C2H5*": [{"step": "C2H5* → CH3CH* + H*", "values": "as above"}, {"step": "C2H5* → C2H4* + H*", "rev-vdW-DF2": [-0.31, 0.41, 9.2, 9.8, 10.2], "r²SCAN+rVV10": [-0.38, 0.36, 9.7, 10.2, 10.6], "optB88-vdW": [-0.25, 0.52, 8.0, 8.8, 9.4], "RPBE": [-0.13, 0.57, 7.4, 8.3, 8.9], "bonds_at_the_saddle": "C–H 1.51 Å", "log10_prefactor": 13.4}, {"step": "C2H5* → CH2* + CH3*", "rev-vdW-DF2": [0.11, 1.4, -1.2, 1.3, 3.1], "r²SCAN+rVV10": [0.05, 1.41, -1.3, 1.2, 3.0], "optB88-vdW": [0.16, 1.5, -2.3, 0.5, 2.4], "RPBE": [0.23, 1.57, -3.0, -0.1, 1.9], "bonds_at_the_saddle": "C–C 1.88 Å", "log10_prefactor": 13.6}]}, "the_precursor_alone": {"about": "One dose and purge of the precursor on the clean face at 400 °C, in rev-vdW-DF2's simulation.", "gases_given_off_less_taken_up_per_nm2": {"H2(g)": 7.9, "CO(g)": 3.4, "Ir(C2H4)2(acac)(g)": -1.8, "C2H4(g)": 1.7, "C2H2(g)": 1.2, "Hacac(g)": 0.11, "CH2CO(g)": 0.0063}, "left_on_each_nm2": {"C*": 3.2, "CH*": 1.2, "C2*": 0.9, "CHC*": 0.27}, "one_of_its_routes": "Ir(C2H4)2(acac)(g) → Ir(s) + 2 C2H4(g) + 2 CO(g) + 5/2 H2(g) + 2 CH* + C*", "steps": [{"step": "Ir(C2H4)2(acac)(g) → Ir(C2H4)2(acac)*", "values": "as above"}, {"step": "Ir(C2H4)2(acac)* → Ir(CH3C(O)CC(CH3)O)(C2H4)2* + H*", "values": "as above"}, {"step": "Ir(CH3C(O)CC(CH3)O)(C2H4)2* → Ir(C2H4)2* + CH3C(O)CC(CH3)O*", "values": "as above"}, {"step": "CH3C(O)CC(CH3)O* → CH3C(C)O* + CH3CO*", "values": "as above"}, {"step": "Ir(C2H4)2* → Ir(C2H4)* + C2H4*", "values": "as above"}, {"step": "CH3C(C)O* → CH3CO* + C*", "values": "as above"}, {"step": "Ir(C2H4)* → Ir* + C2H4*", "values": "as above"}, {"step": "CH3CO* → CH2CO* + H*", "times": "2", "values": "as above"}, {"step": "CH2CO* → CHCO* + H*", "times": "2", "values": "as above"}, {"step": "CHCO* → CO* + CH*", "times": "2", "values": "as above"}, {"step": "C2H4* → C2H4(g)", "times": "2", "values": "as above"}, {"step": "CO* → CO(g)", "times": "2", "values": "as above"}, {"step": "2 H* → H2*", "times": "5/2", "values": "as above"}, {"step": "H2* → H2(g)", "times": "5/2", "values": "as above"}, {"step": "Ir* → Ir(s)", "values": "as above"}]}, "by_thermodynamics": {"about": "Each reactant's most favourable overall reaction by itself or with the film, whatever its rate, among the calculated solids and this network's gases, by rev-vdW-DF2's free energy at 300 °C.", "Ir(C2H4)2(acac)": {"reaction": "Ir(C2H4)2(acac)(g) → Ir(s) + 17/4 C(s) + CO2(g) + 15/4 CH4(g)", "electronic energy, and free energy at 200, 300 and 400 °C with each gas at 1 bar, in eV": {"rev-vdW-DF2": [-4.35, -6.82, -7.28, -7.73], "r²SCAN+rVV10": [-4.37, -6.84, -7.31, -7.76], "optB88-vdW": [-4.28, -6.75, -7.21, -7.66], "RPBE": [-4.21, -6.68, -7.14, -7.59]}, "agreement": "The functionals agree on the sign at 300 °C, where they differ by up to 0.17 eV, or 2% of its mean size."}, "Zn(C2H5)2": {"reaction": "2/11 Ir(s) + Zn(C2H5)2(g) → 1/11 Ir2Zn11(s) + 3/2 C(s) + 5/2 CH4(g)", "electronic energy, and free energy at 200, 300 and 400 °C with each gas at 1 bar, in eV": {"rev-vdW-DF2": [-2.48, -3.25, -3.39, -3.53], "r²SCAN+rVV10": [-2.74, -3.51, -3.65, -3.79], "optB88-vdW": [-2.48, -3.25, -3.39, -3.52], "RPBE": [-2.07, -2.83, -2.97, -3.11]}, "agreement": "The functionals agree on the sign at 300 °C, where they differ by up to 0.68 eV, or 20% of its mean size."}}, "decomposition_in_the_gas": {"method": "Single points in Gaussian bases in our DFT code, on PBE0-D3(BJ) structures, for the single steps that a search with the learned potential OrbMol-v2 found likeliest. Saddles have transition-state theory's rates, and bonds that break without one a ceiling, from rejoining at every collision. The rates are for 10 Pa of the vapour in 100 Pa of N2, and are forward ones alone, so less is lost where the products rejoin. Surfaces, chains and routes of several steps aren't counted, and can be far faster. Against 5 measured rates of silanes' and aluminium alkyls' eliminations at high pressure, the rates were off by a mean factor of 18.1 in ωB97M-V, 19.8 in PBE0-D3(BJ) and 86.0 in r²SCAN-D4. As free-energy barriers, in ωB97M-V, 8 differences between them of over 0.2 eV (0.68 on average) were 29% off, and 100% had the right sign. So ωB97M-V missed our pass mark (tenfold, with differences under 50% off and 85% right in sign). No transition metal's rate was checked, nor the slowing at low pressure. These rates aren't in the simulation.", "Ir(C2H4)2(acac)": {"no_result": "It isn't given here."}, "Zn(C2H5)2": {"fastest_at_400_°C": "Zn(C2H5)2 → Zn(C2H5) + C2H5", "doubts": ["The total lacks Zn(C2H5)2 → Zn(CH3CH) + C2H6, which has no rate but may be faster."], "log10 of a ceiling on the calculated channels' forward rate per second at 200, 300 and 400 °C": {"ωB97M-V": [-8.5, -4.7, -1.7], "PBE0-D3(BJ)": [-8.0, -4.0, -0.7], "r²SCAN-D4": [-6.4, -2.9, 0.0], "ωB97M(2)": [-8.7, -5.0, -2.1], "CCSD(T)": [-8.4, -4.7, -2.1]}}}}, "simulated_growth": {"about": "Simulated every 25 °C. Growth is the metal's atoms a nm² in the last cycle, and counts from 0.15. It's unlimited, as in chemical vapour deposition, if it's over 30 or if a dose of the precursor by itself still deposits over a quarter as much after 200 to 1,900 s of it, on the shared steps, which lack any traps or routes that this cycle's add. That deposit may then still be changing, by tenfold or more. What one reactant deposits otherwise is named at about that share, and etching is a net loss of the metal. Such rates assume an endless supply of gas. Self-limited growth needn't be saturated, since the cycle may clear the residues that stop a reactant by itself. A window is where growth is self-limited, the metal's share of the deposit is within 9 at.% of the film's, the precursor doesn't go on depositing with its residues, and no foreign solid is named. One is named only if it's favoured at the end of every dose (in unlimited growth, of the precursor's), among the elements and the incomplete set of compounds, nearly all binary, that were calculated. The face also has to hold over one atom a nm² of each of its foreign elements, even if only in whole ligands, so a solid may be favoured within a window too. Of several, the one that gains most for each of its atoms is named, though another may be more stable. All four functionals put every checked deposition from a halide, a carbonyl or RuO4 too far uphill, by about half of its enthalpy's mean size, so a lack of growth, or etching, may be false even where they agree.", "doubt": "The precursor's carbon has no sink in the model's main runs, so any that stays shuts the face, and limits the growth by assumption. A lack of deposition by the precursor alone, or a window's upper end, is therefore no sign that it's stable. In the other limit, if its carbon can also become graphite with no barrier, which may be too easy, the precursor alone first goes on depositing at 150 °C in rev-vdW-DF2. Only bare C atoms and chains become graphite, so any other fragments can jam the face, and delay that by over 100 K. Zn leaves as fast as its vapour pressure in the model allows at 200 to 650 °C in r²SCAN+rVV10. That rate is an upper bound, and the pressure can be several powers of ten off, so any etching, onset or end of growth there is unsure.", "rev-vdW-DF2": {"outcomes": {"50 to 325 °C": "no growth of Ir, with solid C favoured", "350 to 650 °C": "unlimited growth, with solid C favoured"}, "°C": [100, 150, 200, 250, 300, 350, 400], "Ir in a cycle": [0, 0, 0, 0, 0.012, 0.16, 0.42], "Ir from the precursor alone, with no sink for its carbon": [0.024, 0, 0, 0, 0.037, 0.18, 0.4], "Ir from the precursor alone, if its residues can form solids, and its carbon graphite, with no barrier": [0.028, 2.0, 25, 220, 1400, 6400], "C left in broken ligands by its first dose": [9.4, 9.5, 10, 11, 9.8, 8.1, 6.7], "at_325_°C_where_the_cycles_give_no_growth": {"left_on_each_nm2": {"Zn*": 14, "CH*": 5.8, "CHC*": 0.66, "C*": 0.64}, "most_limiting_step": "C2H2* → C2H2(g), in the dose and purge of Zn(C2H5)2. Its barrier on the bare face is 3.06 eV. Made ten times faster both ways, it raises the growth a few cycles later from 0.062 to 0.42, the most of 35 tried that pile up no residue. Over the last 20 of 200 more cycles the mean growth is 0.42 with that haste, and 0.062 without."}}, "r²SCAN+rVV10": {"outcomes": {"50 to 100 °C": "no growth of Ir, with solid C favoured", "125 °C": "no growth of Ir, with solid C favoured; the co-reactant by itself, from the clean face, goes on depositing its own metal", "150 to 350 °C": "the cycles deposit an excess of the co-reactant's metal, with solid C favoured; the co-reactant by itself, from the clean face, goes on depositing its own metal", "375 to 625 °C": "unlimited growth, off the film's composition, with solid C favoured; the co-reactant by itself, from the clean face, goes on depositing its own metal", "650 °C": "unlimited growth, with solid C favoured"}, "°C": [100, 150, 200, 250, 300, 350, 400], "Ir in a cycle": [0, 0, 0, 0, 0, 0.05, 0.45], "Zn in a cycle": [0.03, 1.1, 31, 500, 4800, 30000, 140000], "Ir from the precursor alone, with no sink for its carbon": [0.016, 0, 0, 0, 0.021, 0.11, 0.4], "Ir from the precursor alone, if its residues can form solids, and its carbon graphite, with no barrier": [0.017, 0.031, 0.45, 4.9, 44, 300, 1600], "atoms from Zn(C2H5)2 alone, in one dose after a long exposure of the clean face": [0.022, 1.1, 31, 500, 4800, 30000, 140000], "C left in broken ligands by its first dose": [11, 11, 11, 9.8, 10, 9.6, 8.7], "at_125_°C_where_the_cycles_give_no_growth": {"left_on_each_nm2": {"Zn*": 16, "CH3C*": 6.2, "Zn(C2H5)*": 4.1, "CH3C(C)O*": 0.92}}}, "optB88-vdW": {"outcomes": {"50 °C": "no growth of Ir", "75 to 275 °C": "no growth of Ir, with solid C favoured", "300 to 650 °C": "unlimited growth, with solid C favoured"}, "°C": [100, 150, 200, 250, 300, 350, 400], "Ir in a cycle": [0, 0, 0, 0, 0.28, 0.98, 2.1], "Ir from the precursor alone, with no sink for its carbon": [0.018, 0, 0, 0.006, 0.094, 0.7, 2.2], "Ir from the precursor alone, if its residues can form solids, and its carbon graphite, with no barrier": [0.018, 0.24, 2.7, 32, 280, 1700, 7500], "C left in broken ligands by its first dose": [9.1, 9.1, 13, 14, 14, 10, 5.5], "at_275_°C_where_the_cycles_give_no_growth": {"left_on_each_nm2": {"Zn*": 15, "CH*": 4.9, "CH2C*": 1.6, "CHC*": 0.29}, "most_limiting_step": "C2H2* → C2H2(g), in the dose and purge of Zn(C2H5)2. Its barrier on the bare face is 2.89 eV. Made ten times faster both ways, it raises the growth a few cycles later from 0.022 to 0.48, the most of 27 tried that pile up no residue. Over the last 20 of 200 more cycles the mean growth is 0.43 with that haste, and 0.022 without."}}, "RPBE": {"outcomes": {"50 to 650 °C": "no growth of Ir, with solid C favoured"}, "°C": [100, 150, 200, 250, 300, 350, 400], "Ir in a cycle": [0, 0, 0, 0, 0, 0, 0], "Ir from the precursor alone, with no sink for its carbon": [0, 0, 0, 0, 0, 0, 0], "Ir from the precursor alone, if its residues can form solids, and its carbon graphite, with no barrier": [0, 0, 0, 0, 0, 0, 0], "C left in broken ligands by its first dose": [0, 0, 0, 0, 0, 0, 0], "at_400_°C_where_the_cycles_give_no_growth": {"left_on_each_nm2": {"C*": 3.9}, "most_limiting_step": "Ir(C2H4)2(acac)* → Ir(C2H4)2* + acac*, in the dose and purge of Ir(C2H4)2(acac). Its barrier on the bare face is 0.32 eV. Made ten times faster both ways, it raises the growth a few cycles later from 1.9e-07 to 1.1e-06, the most of 42 tried that pile up no residue. Over the last 20 of 200 more cycles the mean growth is 1.1e-06 with that haste, and 1.9e-07 without."}}, "rev-vdW-DF2, if every adsorbate crowds every other": {"50 to 325 °C": "no growth of Ir, with solid C favoured", "350 to 650 °C": "unlimited growth, with solid C favoured"}}, "one_simulated_cycle": {"about": "Cycle 3 of rev-vdW-DF2's simulation at 350 °C, on each nm². Only the largest amounts are given.", "doses": [{"dose": "Ir(C2H4)2(acac)", "gases_given_off_less_taken_up": {"Zn(g)": 3.9, "H2(g)": 0.47, "C2H2(g)": 0.33, "C2H4(g)": 0.32, "CO(g)": 0.29, "Ir(C2H4)2(acac)(g)": -0.16}, "left_after_its_purge": {"Zn*": 5.3, "CH*": 3.9, "C*": 1.6, "CHC*": 0.63, "C2*": 0.47, "CH2C*": 0.11}}, {"dose": "Zn(C2H5)2", "gases_given_off_less_taken_up": {"H2(g)": 68000, "Zn(C2H5)2(g)": -59000, "Zn(g)": 59000, "C2H2(g)": 59000, "C2H6(g)": 50000, "C2H4(g)": 9100, "CH4(g)": 0.14}, "left_after_its_purge": {"Zn*": 9.2, "CH*": 4.3, "C*": 1.4, "CHC*": 0.66, "C2*": 0.4, "CH2C*": 0.14}}]}, "simulated_window_up_to_400_°C": {"rev-vdW-DF2": "none", "r²SCAN+rVV10": "none", "optB88-vdW": "none", "RPBE": "none", "agreement": "No functional has one.", "rev-vdW-DF2, if every adsorbate crowds every other": "none"}}